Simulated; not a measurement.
{"reaction": "Zr(NEt2)4 + NH3 → Zr(NH2)(NEt2)3 + HNEt2", "what": "Exchange of NEt2 in tetrakis(diethylamido)zirconium with NH3, in the gas", "ligands": {"NEt2": "diethylamido", "NH2": "amido"}, "about": "Each species is calculated as one uncharged molecule in vacuum, in its lowest form found, whatever its form in a real solid, liquid or vapour. Molecules are chosen to fill series, and some have never been made.", "series": ["Exchange of NEt2 in M(NEt2)4 with NH3, in the gas", "Exchange of X in ZrX4 with NH3, in the gas", "Exchange of NEt2 in Zr(NEt2)4 with a co-reactant, in the gas"], "method": {"program": "The DFT code, in Gaussian basis sets, with all electrons and scalar relativity (X2C).", "structures": "Shapes, conformers and spins were searched with the learned potential OrbMol-v2. The lowest few of each spin were then relaxed in PBE0-D3(BJ), which also gave the harmonic vibrations. That used x2c-TZVPPall on C and H, and the energies' basis on other atoms.", "energies": "Single points on those structures, each with a search for lower electronic states, in x2c-TZVPPall (quadruple zeta from K on) with added diffuse functions, and with no counterpoise correction. Open shells are unrestricted, and so is a singlet where that lowers it. Each species has the spin that is lowest in ωB97M-V, which is the main method. ωB97M(2) is a double hybrid.", "thermal_terms": "An ideal gas at 1 bar, of rigid rotors with PBE0-D3(BJ)'s unscaled harmonic vibrations. The entropy of modes under about 100 cm⁻¹ is damped by Grimme's formula. Only one conformer counts, so entropies and free energies of floppy molecules are rough. All the methods share these terms, and the spin–orbit shift.", "charges_and_bond_orders": "Intrinsic charges and spin populations come from the DFT code's own form of intrinsic atomic orbitals, and bond orders are Wiberg–Mayer indices in similar orbitals.", "spin_orbit_coupling": "Its shift is that of self-consistent two-component PBE0, in a triple-zeta basis with spin–orbit core potentials on heavy atoms. A light degenerate radical has its first-order lowering instead, and a free F, Cl or Br atom has its hydride's shift plus that lowering (an atom's from the DFT code's built-in PBE atom)."}, "check_against_measurements": "This reaction counts as unchecked, as the check had too few cases like it. On 30 measured exchange enthalpies (nearly all the mean, per ligand, of replacing all of a centre's halides, methyls or hydrides with HF or water), ωB97M-V is off by a mean of 5 kJ/mol (11%), and passes the marks that were set beforehand.", "check_of_the_search": "Of 139 random reactions that were searched again, with 2.5 times the effort and other random starts, 0 of 263 species and 2 of 32 saddles came out over 4 kJ/mol lower. The largest fall in a barrier was 41 kJ/mol (13%). The reaction enthalpies moved by a mean of 0.1 kJ/mol (0.04%). That leaves out 1 whose repeat hadn't ended.", "products_less_reactants": {"enthalpy_at_298_K_kJ_per_mol": {"ωB97M-V": -2.3, "PBE0-D3(BJ)": 0.8, "r²SCAN-D4": -4.9, "ωB97M(2)": -0.7}, "agreement": "The 4 values leave its sign open, as at least one is within 4 kJ/mol of zero. They span 6 kJ/mol.", "its_parts_kJ_per_mol": {"ωB97M-V electronic energy": -1.3, "spin–orbit shift": 0.0, "PBE0-D3(BJ) zero-point energy": 2.2, "heating to 298 K": -3.3}, "PBE0-D3(BJ)_entropy_at_298_K_J_per_mol_K": 44, "ωB97M-V_Gibbs_energy_at_1_bar_kJ_per_mol": {"298 K": -16, "500 K": -27, "700 K": -39}, "D3(BJ)_dispersion's_part_of_PBE0's_value_kJ_per_mol": 23.8}, "barrier": {"path": "One step, in the reactant's spin, in which one molecule of the co-reactant binds to the centre, and passes a hydrogen to the leaving ligand's donor atom. No other mechanism was searched, and one may be faster. Any complex of the two reactants isn't calculated here. Where a Lewis acid meets a base such as NH3 or H2O, the barrier from their complex can be higher by 100 kJ/mol or more.", "search": "It's the lowest found in 48 tries with the learned potential OrbMol-v2, refined in PBE0-D3(BJ). Only the potential's own saddle, which lies close by, was followed downhill to both sides.", "check_against_measurements": "This kind of step is unchecked, as the check had no such case. A check on 9 measured activation energies (of β-hydride elimination from alkyls of B, Al and Ga, and of the decay of SiH4, Si2H6 and GeH4) missed its marks, as only 5 gave a saddle in PBE0. With ωB97M-V added for such saddles, 9 of the same cases give one, and ωB97M-V is off by a mean of 10 kJ/mol (6.3%), and most on Si2H6, whose saddle lies under its products. Its changes between like molecules are 83% off, and too few are clear for a verdict.", "from_the_separate_reactants_to_the_saddle_without_tunnelling": {"enthalpy_at_298_K_kJ_per_mol": {"ωB97M-V": 18.0, "PBE0-D3(BJ)": 15.6, "r²SCAN-D4": 14.2, "ωB97M(2)": 20.6}, "agreement": "The 4 values agree on its sign. They span 6 kJ/mol, or 35% of ωB97M-V's.", "its_parts_kJ_per_mol": {"ωB97M-V electronic energy": 23.6, "spin–orbit shift": 0.0, "PBE0-D3(BJ) zero-point energy": 0.8, "heating to 298 K": -6.5}, "PBE0-D3(BJ)_entropy_at_298_K_J_per_mol_K": -179, "ωB97M-V_Gibbs_energy_at_1_bar_kJ_per_mol": {"298 K": 71, "500 K": 106, "700 K": 139}, "D3(BJ)_dispersion's_part_of_PBE0's_value_kJ_per_mol": -20.7}, "saddle_in_PBE0-D3(BJ)": {"imaginary_wavenumber_cm⁻¹": 1215, "breaking": [{"bond": "N–H", "length_Å": 1.263, "order": 0.46}, {"bond": "Zr–N", "length_Å": 2.332, "order": 0.43}], "forming": [{"bond": "N–H", "length_Å": 1.321, "order": 0.39}, {"bond": "Zr–N", "length_Å": 2.337, "order": 0.42}], "moving_hydrogen's_intrinsic_charge_e": 0.28, "centre's_intrinsic_charge_e": 1.42, "atoms_Å": "Zr 0.000 0.000 0.000; C 3.080 1.484 2.560; C 2.219 1.979 1.406; N 1.757 0.940 0.523; C 2.806 0.263 -0.222; C 3.693 1.157 -1.076; H 2.535 0.751 3.159; H 4.000 1.014 2.208; H 3.363 2.314 3.211; H 1.343 2.486 1.809; H 2.778 2.746 0.850; H 3.448 -0.334 0.443; H 2.331 -0.479 -0.887; H 3.100 1.782 -1.744; H 4.312 1.812 -0.460; H 4.365 0.547 -1.683; C -1.215 -3.784 1.212; C -0.507 -3.067 0.070; N 0.352 -1.976 0.488; C 1.470 -2.395 1.314; C 2.453 -3.332 0.625; H -1.908 -4.533 0.821; H -1.781 -3.076 1.822; H -0.513 -4.299 1.870; H 0.052 -3.805 -0.522; H -1.268 -2.668 -0.605; H 1.113 -2.871 2.238; H 2.006 -1.500 1.638; H 2.821 -2.889 -0.303; H 2.001 -4.295 0.382; H 3.308 -3.526 1.276; C -2.596 3.379 1.547; C -1.314 2.738 1.030; N -1.044 1.406 1.539; C -0.862 1.355 2.974; C -0.553 -0.049 3.454; H -3.453 2.727 1.368; H -2.546 3.585 2.617; H -2.776 4.329 1.039; H -0.469 3.414 1.228; H -1.386 2.670 -0.062; H -1.762 1.710 3.495; H -0.051 2.030 3.289; H 0.373 -0.425 3.012; H -0.437 -0.070 4.539; H -1.353 -0.743 3.189; C 0.469 2.727 -2.277; C 0.452 1.343 -2.893; N -0.151 0.340 -2.038; C -0.725 -0.754 -2.797; C 0.294 -1.678 -3.450; H -0.548 3.095 -2.127; H 0.991 3.431 -2.928; H 0.976 2.722 -1.310; H -0.115 1.389 -3.835; H 1.476 1.065 -3.183; H -1.398 -0.350 -3.571; H -1.367 -1.346 -2.136; H -0.202 -2.479 -4.003; H 0.932 -2.132 -2.688; H 0.933 -1.135 -4.148; N -2.309 -0.286 0.218; H -1.973 0.606 1.047; H -2.935 0.012 -0.518; H -2.700 -1.114 0.647"}}, "rates": {"method": "Transition-state theory for this one path, with no tunnelling or recrossing, for a free precursor molecule in 100 Pa of the co-reactant. It's capped where the step or its reverse would outrun the collisions of hard spheres 5 Å across. Where the two bind by over about 90 kJ/mol, most of the precursor can be held as their complex, and reacts more slowly than this. It's the forward rate alone, in the high-pressure limit, so a small molecule at a reactor's pressure can be far slower, and a surface far faster. The rates aren't checked against measurements, and an error of 10 kJ/mol changes one 8-fold at 300 °C. The methods share their entropies, whose error can be tenfold too, and isn't in the spread.", "200 °C": {"log10_of_the_rate_per_s": {"ωB97M-V": -1.2, "PBE0-D3(BJ)": -0.9, "r²SCAN-D4": -0.8, "ωB97M(2)": -1.5}, "spread_across_methods_in_powers_of_ten": 0.7, "in_ωB97M-V": {"set_by": "the saddle", "ΔH_kJ_per_mol": 19, "log10_of_the_prefactor_of_exp(−ΔH/RT)_per_s": 0.8}}, "300 °C": {"log10_of_the_rate_per_s": {"ωB97M-V": -0.7, "PBE0-D3(BJ)": -0.5, "r²SCAN-D4": -0.4, "ωB97M(2)": -0.9}, "spread_across_methods_in_powers_of_ten": 0.6, "in_ωB97M-V": {"set_by": "the saddle", "ΔH_kJ_per_mol": 19, "log10_of_the_prefactor_of_exp(−ΔH/RT)_per_s": 1.1}}, "400 °C": {"log10_of_the_rate_per_s": {"ωB97M-V": -0.3, "PBE0-D3(BJ)": -0.1, "r²SCAN-D4": 0.0, "ωB97M(2)": -0.5}, "spread_across_methods_in_powers_of_ten": 0.5, "in_ωB97M-V": {"set_by": "the saddle", "ΔH_kJ_per_mol": 20, "log10_of_the_prefactor_of_exp(−ΔH/RT)_per_s": 1.3}}}, "species": [{"species": "Zr(NEt2)4", "name": "tetrakis(diethylamido)zirconium", "formula": "C16H40N4Zr", "spin": "singlet", "starts_relaxed": {"by the learned potential": 60, "by DFT, until clearly higher": 2}, "in_PBE0-D3(BJ)": {"bonds_to_the_centre": [{"ligand": "NEt2", "count": 3, "distances_Å": {"Zr–N": 2.055}, "bond_order": 0.93, "relaxed_force_constant_N_per_m": 267, "ligand's_intrinsic_charge_e": -0.34}, {"ligand": "NEt2", "count": 1, "distances_Å": {"Zr–N": 2.067}, "bond_order": 0.92, "relaxed_force_constant_N_per_m": 264, "ligand's_intrinsic_charge_e": -0.35}], "angles_degrees": {"N–Zr–N": [106, 107, 108, 109, 110, 116]}, "centre's_charge_e": {"intrinsic": 1.35, "Bader": 2.39}, "dipole_moment_D": 0.6, "highest_filled_level_eV": -5.5, "orbital_gap_eV": 5.26, "zero_point_energy_kJ_per_mol": 1451.2, "entropy_at_298_K_J_per_mol_K": 814, "strongest_harmonic_infrared_bands_[cm⁻¹,km/mol]": [[1037, 131], [2947, 194], [2957, 201], [2991, 149], [3120, 316]], "atoms_Å": "Zr 0.000 0.000 0.000; C 3.224 0.617 2.604; C 2.547 1.359 1.460; N 1.936 0.495 0.479; C 2.854 -0.236 -0.374; C 3.656 0.619 -1.345; H 2.506 -0.025 3.119; H 4.041 -0.014 2.249; H 3.641 1.319 3.329; H 1.771 2.009 1.874; H 3.274 2.037 0.991; H 3.540 -0.856 0.222; H 2.273 -0.959 -0.968; H 2.990 1.173 -2.007; H 4.290 1.337 -0.822; H 4.306 -0.008 -1.959; C -2.160 -2.724 1.825; C -1.605 -2.519 0.423; N -0.253 -1.999 0.387; C 0.773 -2.971 0.699; C 1.079 -3.932 -0.442; H -3.173 -3.131 1.788; H -2.190 -1.772 2.358; H -1.545 -3.416 2.403; H -1.671 -3.461 -0.141; H -2.266 -1.823 -0.108; H 0.501 -3.550 1.593; H 1.689 -2.437 0.967; H 1.428 -3.384 -1.319; H 0.195 -4.501 -0.737; H 1.852 -4.648 -0.153; C -0.823 2.431 3.003; C -1.020 1.035 2.427; N -1.458 0.997 1.050; C -2.784 1.519 0.846; C -3.330 1.219 -0.535; H -0.155 3.020 2.371; H -1.773 2.963 3.070; H -0.398 2.381 4.008; H -1.719 0.477 3.073; H -0.062 0.489 2.514; H -2.810 2.608 1.005; H -3.465 1.093 1.602; H -3.395 0.142 -0.706; H -4.330 1.640 -0.648; H -2.690 1.636 -1.313; C 0.228 2.643 -1.840; C -0.052 1.463 -2.753; N -0.329 0.245 -2.025; C -0.836 -0.812 -2.874; C 0.192 -1.404 -3.829; H -0.621 2.844 -1.181; H 0.421 3.544 -2.424; H 1.106 2.463 -1.213; H -0.917 1.707 -3.392; H 0.799 1.343 -3.441; H -1.693 -0.438 -3.458; H -1.223 -1.617 -2.242; H -0.247 -2.213 -4.417; H 1.039 -1.810 -3.271; H 0.574 -0.657 -4.526"}}, {"species": "NH3", "name": "ammonia", "formula": "H3N", "smiles": "N", "spin": "singlet"}, {"species": "Zr(NH2)(NEt2)3", "name": "amidotris(diethylamido)zirconium", "formula": "C12H32N4Zr", "spin": "singlet", "starts_relaxed": {"by the learned potential": 92, "by DFT, until clearly higher": 2}, "in_PBE0-D3(BJ)": {"bonds_to_the_centre": [{"ligand": "NH2", "count": 1, "distances_Å": {"Zr–N": 2.077}, "bond_order": 0.92, "relaxed_force_constant_N_per_m": 255, "ligand's_intrinsic_charge_e": -0.42}, {"ligand": "NEt2", "count": 2, "distances_Å": {"Zr–N": 2.052}, "bond_order": 0.95, "relaxed_force_constant_N_per_m": 272, "ligand's_intrinsic_charge_e": -0.33}, {"ligand": "NEt2", "count": 1, "distances_Å": {"Zr–N": 2.04}, "bond_order": 0.97, "relaxed_force_constant_N_per_m": 281, "ligand's_intrinsic_charge_e": -0.3}], "angles_degrees": {"N–Zr–N": [108, 109, 110, 112]}, "centre's_charge_e": {"intrinsic": 1.35, "Bader": 2.4}, "dipole_moment_D": 0.45, "highest_filled_level_eV": -5.76, "orbital_gap_eV": 5.49, "zero_point_energy_kJ_per_mol": 1151.5, "entropy_at_298_K_J_per_mol_K": 718, "strongest_harmonic_infrared_bands_[cm⁻¹,km/mol]": [[2953, 392], [2983, 147], [3049, 150], [3122, 190], [3132, 143]], "atoms_Å": "Zr 0.000 0.000 0.000; N -1.965 0.431 -0.517; H -2.729 -0.226 -0.594; H -2.332 1.350 -0.722; C -0.120 -0.101 -3.872; C 0.718 0.502 -2.754; N 1.078 -0.422 -1.694; C 2.087 -1.369 -2.094; C 2.582 -2.233 -0.954; H -0.355 0.650 -4.629; H 0.404 -0.919 -4.367; H -1.058 -0.486 -3.467; H 0.154 1.342 -2.321; H 1.629 0.953 -3.177; H 1.723 -2.025 -2.898; H 2.942 -0.821 -2.524; H 2.997 -1.621 -0.149; H 3.365 -2.909 -1.302; H 1.776 -2.833 -0.531; C 1.702 -1.071 2.956; C 0.714 -2.085 2.419; N 0.039 -1.621 1.237; C -0.835 -2.604 0.631; C -2.117 -2.888 1.401; H 2.210 -1.462 3.840; H 1.200 -0.143 3.235; H 2.460 -0.827 2.208; H 1.245 -3.024 2.191; H -0.004 -2.333 3.214; H -1.113 -2.259 -0.383; H -0.290 -3.545 0.462; H -1.902 -3.309 2.384; H -2.685 -1.966 1.544; H -2.743 -3.604 0.864; C -0.762 3.427 1.672; C -0.088 2.085 1.921; N 0.823 1.654 0.876; C 2.022 2.450 0.799; C 3.070 1.860 -0.119; H -1.460 3.664 2.478; H -1.318 3.407 0.732; H -0.032 4.235 1.617; H 0.436 2.113 2.889; H -0.880 1.327 2.041; H 1.797 3.474 0.466; H 2.448 2.554 1.811; H 3.961 2.491 -0.131; H 2.698 1.773 -1.141; H 3.363 0.862 0.211"}}, {"species": "HNEt2", "name": "diethylamine", "formula": "C4H11N", "smiles": "CCNCC", "spin": "singlet"}], "run_times": ["search over shapes, conformers and spins, with the learned potential OrbMol-v2, 4 runs (4 to 61 atoms): 11 to 1,742 s each on 4 vCPUs (AMD EPYC).", "PBE0-D3(BJ) relaxations and vibrations, in the DFT code, 2 runs (49 to 61 atoms): 780 to 1,263 s each on 32 vCPUs (AMD EPYC).", "single points in four functionals, with PBE0's charges and bond orders, in the DFT code, 3 runs (49 to 65 atoms): 279 to 661 s each on 32 vCPUs (AMD EPYC).", "PBE0-D3(BJ) relaxations and vibrations, in the DFT code, 2 runs (4 to 16 atoms): 7 to 40 s each on 4 vCPUs (AMD EPYC).", "single points in four functionals, with PBE0's charges and bond orders, in the DFT code, 2 runs (4 to 16 atoms): 15 to 66 s each on 4 vCPUs (AMD EPYC).", "PBE0 single points without and with spin–orbit coupling, in the DFT code, 2 runs (61 to 65 atoms): 47 to 75 s each on 32 vCPUs (AMD EPYC).", "PBE0 single points without and with spin–orbit coupling, in the DFT code, 2 runs (4 to 16 atoms): 3 to 6 s each on 4 vCPUs (AMD EPYC).", "PBE0 single points without and with spin–orbit coupling, in the DFT code (49 atoms): 62 s on 16 vCPUs (AMD EPYC).", "search for the saddle point, with the learned potential OrbMol-v2 (65 atoms): 5,447 s on 4 vCPUs (AMD EPYC).", "PBE0-D3(BJ) saddle search and vibrations, in the DFT code (65 atoms): 1,157 s on 32 vCPUs (AMD EPYC)."]}